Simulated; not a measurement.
{"formula": "Ag2CdSiSe2S2", "space_group": "C2", "property": "phonon spectrum", "method": {"name": "harmonic phonons by finite displacements in r²SCAN", "program": "The DFT code for the forces and phonopy 4.13 for the dynamical matrices, with our own scripts for the force constants, their interpolation and the sums", "known_error": "In our tests of r²SCAN on insulators without moments, the highest optical frequency at Γ, without any longitudinal shift, was typically 1.3% from the measured one (91 crystals) and the entropy at 298 K 1.2% (62), with nine in ten within about 6 and 4%, but one soft polar mode was 30% too low. Those tests had phonopy's usual interpolation, and not this one, which hasn't been tested against measurement. It's least sure for the softest sound waves, which it can make too stiff or too soft, and so for the displacements, above all in layers, chains or molecules."}, "notes": ["The force constants are from frozen waves at 6 distinct wavevectors, on a superlattice that is at least 11 Å across. One further wave was calculated apart, and the interpolation doesn't use it.", "The LO–TO splitting is from Born charges and ε∞ found by perturbation theory with r²SCAN.", "The optical frequencies at Γ are without the shift of the longitudinal modes.", "The sums over the modes are given whether or not the crystal survives to each temperature, and leave out anharmonicity and thermal expansion.", "An instability between the calculated wavevectors could be missed, as could a weak one to a uniform strain.", "The Debye temperature is that of a Debye spectrum with the same mean frequency, and can lie far from the usual one, which rests on the sound waves.", "Wavevectors q are in the reciprocal axes of the conventional cell.", "The remaining notes are on the crystal's structure and ground state.", "r²SCAN puts Cu's and Ag's filled d levels too high, so such a compound's gap is typically 0.6 to 1.1 eV too narrow, and can close."], "structure": {"cell": {"a": 13.061, "b": 5.675, "c": 5.685, "beta": 115.06}, "sites": [["Ag", "4c", 0.2498, 0, 0.2875], ["Cd", "2a", 0, 0.5184, 0], ["Si", "2b", 0, 0.0255, 0.5], ["Se", "4c", 0.1207, 0.7959, 0.8344], ["S", "4c", 0.1065, 0.2337, 0.3819]], "relaxed_in": "r²SCAN", "starting_structure": "a calculated one from the Open Quantum Materials Database"}, "values": {"has_imaginary_modes": false, "highest_frequency_cm-1": 518, "optical_frequencies_at_gamma_cm-1": [32, 33, 46, 60, 63, 76, 118, 129, 140, 164, 168, 175, 198, 231, 250, 260, 262, 298, 396, 445, 493], "highest_longitudinal_frequency_at_gamma_cm-1": 518, "frequencies_at_zone_boundary_cm-1": {"q = (1, 0, 1/2)": [17, 27, 37, 42, 54, 56, 74, 80, 103, 116, 133, 148, 152, 162, 177, 196, 230, 243, 262, 270, 295, 398, 458, 503], "q = (1/2, 1/2, 0)": [19, 32, 33, 42, 51, 60, 72, 81, 99, 121, 135, 143, 155, 164, 171, 194, 235, 243, 261, 268, 299, 398, 466, 495], "q = (0, 0, 1/2)": [22, 27, 38, 44, 48, 63, 71, 80, 95, 123, 137, 143, 157, 160, 169, 195, 236, 239, 264, 267, 299, 412, 455, 494], "q = (1, 0, 0)": [24, 28, 29, 35, 38, 61, 62, 63, 93, 118, 139, 144, 166, 169, 171, 198, 237, 237, 258, 265, 298, 405, 450, 509], "q = (1/2, 1/2, 1/2)": [24, 34, 39, 40, 44, 52, 55, 69, 94, 125, 143, 144, 162, 164, 171, 189, 234, 240, 262, 265, 301, 407, 461, 505]}, "dispersion_cm-1": {"(ζ, 0, 0)": {"ζ = 0": [0, 0, 0, 32, 33, 46, 60, 63, 76, 122, 129, 144, 165, 168, 175, 198, 231, 250, 262, 263, 298, 402, 445, 509], "ζ = 1/4": [13, 13, 25, 32, 35, 44, 60, 62, 76, 123, 131, 144, 165, 168, 175, 198, 231, 249, 261, 264, 298, 402, 446, 509], "ζ = 1/2*": [20, 21, 32, 34, 39, 50, 61, 62, 78, 123, 135, 144, 167, 168, 173, 198, 231, 246, 259, 265, 298, 403, 448, 509], "ζ = 3/4*": [25, 26, 29, 35, 37, 60, 61, 62, 86, 121, 138, 144, 167, 168, 171, 199, 233, 242, 258, 265, 298, 404, 450, 509], "ζ = 1": [24, 28, 29, 35, 38, 61, 62, 63, 93, 118, 139, 144, 166, 169, 171, 198, 237, 237, 258, 265, 298, 405, 450, 509]}, "(0, ζ, 0)": {"ζ = 0": [0, 0, 0, 32, 33, 47, 60, 63, 76, 118, 140, 143, 164, 173, 176, 198, 231, 251, 260, 265, 300, 396, 471, 493], "ζ = 1/4*": [18, 26, 34, 36, 47, 55, 64, 67, 78, 120, 140, 142, 160, 166, 176, 195, 232, 248, 260, 267, 300, 396, 471, 492], "ζ = 1/2*": [16, 31, 36, 42, 51, 62, 70, 82, 96, 122, 137, 141, 155, 164, 172, 194, 236, 242, 261, 268, 299, 398, 467, 494], "ζ = 3/4*": [19, 30, 33, 42, 45, 64, 64, 73, 94, 119, 142, 144, 164, 165, 169, 196, 237, 238, 259, 266, 298, 403, 458, 502], "ζ = 1": [24, 28, 29, 35, 38, 61, 62, 63, 93, 118, 139, 144, 166, 169, 171, 198, 237, 237, 258, 265, 298, 405, 450, 509]}, "(0, 0, ζ)": {"ζ = 0": [0, 0, 0, 32, 33, 46, 60, 63, 76, 125, 129, 145, 168, 168, 175, 198, 233, 250, 262, 263, 298, 419, 445, 496], "ζ = 1/8*": [13, 17, 28, 35, 36, 45, 61, 64, 76, 123, 132, 147, 163, 170, 175, 197, 233, 249, 261, 265, 298, 418, 447, 495], "ζ = 1/4*": [21, 25, 34, 39, 44, 55, 67, 69, 78, 122, 135, 150, 156, 168, 173, 195, 233, 246, 262, 267, 298, 415, 450, 495], "ζ = 3/8*": [23, 27, 36, 43, 47, 61, 71, 79, 87, 122, 137, 147, 154, 163, 170, 195, 234, 242, 263, 267, 299, 413, 454, 494], "ζ = 1/2": [22, 27, 38, 44, 48, 63, 71, 80, 95, 123, 137, 143, 157, 160, 169, 195, 236, 239, 264, 267, 299, 412, 455, 494]}}, "density_of_states": {"bin_width_cm-1": 40, "percent_of_modes": [14, 20, 5, 15, 14, 5, 12, 4, 0, 1, 3, 4, 4]}, "mean_frequency_cm-1": 176, "mean_frequency_by_element_cm-1": {"Ag": 69, "Cd": 91, "Si": 364, "Se": 149, "S": 258}, "debye_temperature_of_the_mean_frequency_K": 337, "widest_gap_cm-1": 95, "branch_groups": [{"branches": 9, "range_cm-1": [0, 103], "kinetic_energy_percent": {"Ag": 55, "Cd": 24, "Se": 13}}, {"branches": 6, "range_cm-1": [116, 178], "kinetic_energy_percent": {"Se": 65, "Ag": 13, "Cd": 11}}, {"branches": 1, "range_cm-1": [189, 199], "kinetic_energy_percent": {"S": 52, "Se": 22, "Si": 14}}, {"branches": 2, "range_cm-1": [230, 251], "kinetic_energy_percent": {"S": 81}}, {"branches": 2, "range_cm-1": [258, 270], "kinetic_energy_percent": {"S": 83}}, {"branches": 1, "range_cm-1": [295, 301], "kinetic_energy_percent": {"S": 53, "Si": 22, "Se": 22}}, {"branches": 1, "range_cm-1": [396, 419], "kinetic_energy_percent": {"Si": 83, "Se": 13}}, {"branches": 1, "range_cm-1": [445, 471], "kinetic_energy_percent": {"Si": 58, "S": 41}}, {"branches": 1, "range_cm-1": [492, 518], "kinetic_energy_percent": {"Si": 63, "S": 37}}], "zero_point_energy_meV_per_atom": 32.7, "vibrational_free_energy_meV_per_atom": {"50 K": 31, "100 K": 24, "200 K": 0, "298 K": -35, "600 K": -185, "1000 K": -442}, "vibrational_entropy_J_per_K_mol_atoms": {"50 K": 8.1, "100 K": 16.9, "200 K": 29.8, "298 K": 38.6, "600 K": 55.2, "1000 K": 67.8}, "isochoric_heat_capacity_J_per_K_mol_atoms": {"50 K": 9.7, "100 K": 15.8, "200 K": 21.1, "298 K": 22.9, "600 K": 24.4, "1000 K": 24.7}, "isochoric_specific_heat_at_298_K_J_per_g_K": 0.317, "mean_on_site_force_constant_N_per_m": {"Ag": 47, "Cd": 79, "Si": 250, "Se": 130, "S": 147}, "rms_displacement_along_one_axis_at_298_K_Å": {"Ag": 0.209, "Cd": 0.15, "Si": 0.105, "Se": 0.139, "S": 0.131}, "rms_displacement_along_one_axis_at_0_K_Å": {"Ag": 0.059, "Cd": 0.049, "Si": 0.049, "Se": 0.047, "S": 0.055}, "rms_displacement_by_axis_at_298_K_Å": {"Ag": {"a": 0.183, "b": 0.228, "c": 0.215}, "Cd": {"a": 0.161, "b": 0.141, "c": 0.141}, "Si": {"a": 0.108, "b": 0.103, "c": 0.103}, "Se": {"a": 0.137, "b": 0.146, "c": 0.143}, "S": {"a": 0.125, "b": 0.13, "c": 0.131}}}, "ground_state": {"method": "r²SCAN", "program": "dft", "energy_above_hull_meV_per_atom": 33, "magnetic_order": "none"}, "notes_on_the_results": {"notes": ["For the interpolation, each force constant, apart from the dipoles' part, which is summed by Ewald's method, is shared among its pair's periodic images, with weights that fall as the seventh power of their distance, and the shares are then adjusted to meet Born and Huang's conditions of rotational invariance and zero stress. That leaves the modes at the superlattice's own wavevectors as they were calculated.", "Calculated apart, the lowest mode is 13 cm⁻¹ at q = (1/4, 0, 0), where the interpolation gives 11.", "The zone's boundary is listed only where a wave doubles the cell. The softest mode there has 65% of its kinetic energy on Ag, 19% on Se and 13% on Cd. Ag moves furthest.", "The dispersion's lines are in the reciprocal axes of the conventional cell, and run from Γ up to the wave that doubles the primitive cell. A point with * is interpolated, which is least sure for the lowest branches, and can make a real mode imaginary, or an imaginary one real. At ζ = 0 the longitudinal modes have their shift for that direction."]}, "run_times": {"this_property": ["r²SCAN single point, 28 runs (8 atoms): from 23 s (128 k-points) to 35 s (240 k-points) on 4 vCPUs (AMD EPYC), summing to 14 min.", "r²SCAN single point, 100 runs: from 15 s (16 atoms, 64 k-points) to 3.3 min (64 atoms, 30 k-points) on 16 vCPUs (AMD EPYC), summing to 66 min.", "r²SCAN DFPT permittivity and Born charges with their ground state (8 atoms, 128 k-points, further k-points of its own for the field's response): 66 s on 16 vCPUs (AMD EPYC).", "phonopy, phonon spectrum and thermal properties from given force constants (8 atoms): 3 s on 4 vCPUs (AMD EPYC).", "phonopy, phonon spectrum and thermal properties from given force constants (8 atoms): 11 s on 1 vCPU (Intel Xeon).", "phonopy, phonon density of states from given force constants (8 atoms): 5 s on 1 vCPU (Intel Xeon).", "phonopy, phonon dispersion from given force constants (8 atoms): 1 s on 1 vCPU (Intel Xeon).", "Together these used 19 vCPU-hours."]}}